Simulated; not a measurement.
{"film": "amorphous InGaZnO₄", "defect": "one added H", "method": "Plane-wave PAW DFT in VASP 6.6.1, with the potentials In_d, Ga_d_GW, Zn, O and H, at 450 eV, in a periodic amorphous cell of about 72 metal atoms, made self-consistent at the one k-point (¼, ¼, ¼). Each run begins with a rough one in PBEsol, which in a charged cell gives a BRMIX warning, as it starts from neutral atoms. Every run is a single point at a structure that r²SCAN relaxed in our DFT code, in a cell that a learned potential had quenched. A defect's structure is a minimum from a search about one site. It needn't be the lowest there, nor its charge the stable one. The cell has one defect for about 100 O, and a uniform background cancels any charge. Its O are matched to the perfect film's by the least movement, which also names any vacant site, and a distance from the defect is from the nearest of that site and its H. r²SCAN and LAK are meta-GGAs, and HSE06 is a screened hybrid. A quadrupole coupling, as NMR sees it, is C_Q = eQV_zz/h, where V_zz is the largest principal value in size of the electric field gradient at the nucleus, with the atoms at rest and no spin. η is that tensor's asymmetry, from 0 to 1, and near 1 the sign of C_Q means little. Q is 2.85783 for ²H, −25.58 for ¹⁷O, 772 for ¹¹⁵In, 107 for ⁷¹Ga and 122 for ⁶⁷Zn, in mb (Pyykkö, Mol. Phys. 116, 1328, 2018), the last good to 8%. The cores are frozen, so their polarisation is left out. The atoms described are any H, any hydroxyl's O, the nearest metal to any H on metal and, where electrons are trapped, the nearby metal or pair of metals whose spheres gain most s electrons in r²SCAN. Beside an H, those must also match the metals that hold the electrons in our DFT code. If that leaves no O or no metal, the most changed one is added, which is that within 4 Å whose 1s level the defect moves most, up or down. In, Ga and Zn count as bonded to O within 2.65, 2.35 and 2.5 Å, and to H within 2.45, 2.2 and 2.25, and H to O within 1.3.", "film's_making": "The film is modelled by 8 cubic, periodic and stoichiometric cells of 168 atoms, with no surface and no hydrogen of their own. A learned potential cooled each from a melt, at 10 K/ps from 1,900 to 700 K, at no pressure. r²SCAN relaxed the cells to zero pressure, though a cube keeps a shear stress of about 1 GPa, and aged them: it put a vacancy (neutral, and +2) or a proton at each O, or a hydride beside each metal atom, relaxed, undid that and relaxed again, and kept any form that was over 0.04 eV lower with no O–O or metal–metal bond. A wider search can still find lower ones. A sputtered or ALD film isn't made so, and its structure may differ.", "known_errors": "Against PySCF's r²SCAN with all electrons in 11 small molecules, the gradients at In, Ga and Zn were on average 10 to 12% too small with the usual potentials, and 2 to 4% with semicore ones, which free the next s and p shells. With either they were about 4% too small at O, and 3% too large at H. In four cells of amorphous InGaZnO₄, semicore potentials raised In's by 10%, Ga's by 9% and Zn's by 4%. No value here is corrected for that. In five defects' cells with the usual potentials, a cutoff of 600 eV or four k-points moved an element's in r²SCAN by under 1% on average. No larger cell was tried, and no second code has repeated a film.", "lab_check": "Against seven measured couplings of Zn, Ga and O in crystalline oxides and hydroxides, r²SCAN's median miss was 20%, which misses our bar of 15%, LAK's 20% and HSE06's 18%. r²SCAN's were 20 to 26% too small at three Ga, 43% at the one Zn, and up to 17% too large at three O. With semicore potentials, which we tried afterwards, its median miss was 18%. We found none at In or H, or in a film.", "series": "Quadrupole couplings: added H atoms in amorphous InGaZnO₄", "cell": {"name": "cell 4, site 136", "atoms_with_no_defect": "In24 Ga24 Zn24 O96", "side_Å": 12.96, "film's_density_g/cm³": 5.84}, "charge": "−1", "hydrogen_is": "a hydroxyl", "atoms_within_4_Å_of_the_defect_or_described_below,_by_their_numbers_in_this_cell,_xyz_in_Å": "H 168: 0.00 0.00 0.00; O 117: 0.00 0.96 0.20; O 105: -0.07 -1.74 -0.57; Ga 33: -1.14 2.07 -0.81; In 18: -1.39 -0.97 -2.06; O 121: -2.72 -0.45 -0.36; O 139: -0.96 1.19 -2.39; In 8: 1.92 -1.61 -1.37; In 1: 1.79 2.29 -0.10; Zn 51: -2.52 -0.02 1.54; In 23: -0.53 -3.13 0.91; O 136: 0.62 -0.96 -3.15; O 87: 2.67 -0.37 2.12; O 151: -2.03 1.72 2.17; Ga 31: 1.08 0.90 -3.19; O 88: 1.17 2.72 1.85; O 167: -1.99 -2.00 2.12; O 148: 1.89 2.17 -2.15; Ga 37: -0.42 2.28 2.77; O 108: 0.04 3.59 -0.62; O 103: -2.68 2.83 -0.27; O 92: 0.60 -2.78 2.74", "about_this_form": ["In r²SCAN this form's highest filled level lies over the conduction edge or within 0.3 eV of it, so in a larger cell the band may take its electrons.", "Its H is bonded as at charge +1, and metals nearby trap the two further electrons. Except in Ga-rich films with no In, such forms nearly always lie over their site's form at +1 in HSE06, even with the Fermi level at the conduction edge.", "The film doesn't go back once this defect is undone, so its changes include a lasting rearrangement."], "nuclei": [{"nucleus": "²H of atom 168", "is": "a hydroxyl's H", "neighbours_(and_how_many_O_each_metal_has)": "nearest O at 0.984 and 1.83 Å; its O has Ga at 1.89 Å (4 O), In at 2.25 Å (6 O)", "C_Q_MHz": {"r²SCAN": 0.233, "LAK": 0.232, "HSE06": 0.233}, "η": {"r²SCAN": 0.05, "LAK": 0.05, "HSE06": 0.05}}, {"nucleus": "¹⁷O of atom 117", "is": "a hydroxyl's O", "neighbours_(and_how_many_O_each_metal_has)": "Ga at 1.89 Å (4 O), In at 2.25 Å (6 O); H at 0.984 Å", "from_the_defect_Å": 0.98, "in_the_perfect_film": "Ga at 2.03 Å (6 O), In at 2.12 Å (5 O), In at 2.18 Å (6 O), In at 2.50 Å (6 O)", "moved_from_there_Å": 2.5, "in_the_perfect_film_in_r²SCAN": {"C_Q_MHz": 5.1, "η": 0.54}, "C_Q_MHz": {"r²SCAN": -6.05, "LAK": -6.19, "HSE06": -6.12}, "η": {"r²SCAN": 0.74, "LAK": 0.68, "HSE06": 0.76}}, {"nucleus": "¹¹⁵In of atom 8", "is": "a metal with a share of the trapped electrons", "neighbours": "O at 2.14, 2.20, 2.30 and 2.36 Å; nearest metal In at 2.93 Å", "from_the_defect_Å": 2.85, "in_the_perfect_film": "O at 2.06, 2.12, 2.15, 2.16 and 2.17 Å; nearest metal In at 3.14 Å", "moved_from_there_Å": 0.32, "s_electrons_gained_in_r²SCAN": 0.22, "in_the_perfect_film_in_r²SCAN": {"C_Q_MHz": -126, "η": 0.35}, "C_Q_MHz": {"r²SCAN": 150, "LAK": 159, "HSE06": 166}, "η": {"r²SCAN": 0.57, "LAK": 0.68, "HSE06": 0.62}}], "other_atoms_within_4_Å": {"columns": "the atom (and its neighbours), its distance from the defect in Å, C_Q in MHz in the perfect film in r²SCAN, the same here in r²SCAN, LAK and HSE06, and η here in r²SCAN", "rows": ["O 105 (In3) 1.83 5.02 3.82 3.44 4.03 0.43", "Ga 33 (4 O) 2.50 -24.3 -23.1 -23.2 -23.9 0.89", "In 18 (6 O) 2.67 -152 -213 -211 -226 0.81", "O 121 (InGaZn) 2.78 3.32 4.66 4.34 4.88 0.19", "O 139 (InGa3, was InGa2) 2.83 -4.30 -3.07 -2.90 -3.20 0.21", "In 1 (6 O) 2.91 -202 305 303 320 0.66", "Zn 51 (4 O) 2.95 17.1 -22.7 -22.9 -23.7 0.93", "In 23 (5 O, was 6 O) 3.30 74 -81 -80 -83 0.26", "O 136 (In3Ga) 3.35 -1.36 1.99 1.96 2.22 0.84", "O 87 (In3) 3.43 5.06 4.79 4.35 5.09 0.77", "O 151 (GaZn2, was Ga2Zn) 3.43 6.09 5.59 5.28 5.71 0.46", "Ga 31 (5 O, was 6 O) 3.49 13.6 -23.9 -24.1 -24.9 0.78", "O 88 (In2GaZn, was In2Ga) 3.50 -3.70 3.61 3.35 3.75 0.92", "O 167 (In2Zn2) 3.53 1.88 1.88 1.85 1.96 0.79", "O 148 (InGaZn, was InGa2Zn) 3.60 -2.04 4.14 3.88 4.37 0.67", "Ga 37 (4 O) 3.61 -12.5 25.5 25.5 26.7 0.80", "O 108 (InGa2Zn) 3.64 2.99 3.52 3.44 3.56 0.34", "O 103 (Ga2Zn) 3.91 5.75 5.66 5.37 5.80 0.56", "O 92 (In3Zn) 3.95 2.39 2.51 2.32 2.61 0.51"]}, "run_times": ["r²SCAN ground state, with core levels and field gradients, in VASP, 2 runs (168 to 169 atoms): 435 to 1,881 s each on 16 vCPUs (Intel Xeon).", "LAK ground state, with core levels and field gradients, in VASP (169 atoms): 657 s on 16 vCPUs (Intel Xeon).", "HSE06 ground state, with core levels and field gradients, in VASP (169 atoms): 2,128 s on 16 vCPUs (Intel Xeon)."]}